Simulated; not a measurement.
{"formula": "LaMn2P2", "space_group": "I4/mmm", "property": "electron–phonon coupling and superconductivity", "method": {"name": "An attempt at harmonic phonons and their coupling to the electrons by linear response in r²SCAN, without spin–orbit coupling, and then at the isotropic Eliashberg equations, with an assumed μ* of 0.13, the conventional value (arXiv:cond-mat/9604124), which we take at the phonons' root mean square energy", "program": "dft", "known_error": "In our tests on 39 superconductors it gave 0.3 to 5.5 times the measured transition temperature, and typically 1.3 times, on 20 its λ was typically 1.5 times the value inferred from experiment, and a few metals that hardly superconduct, or don't, got transitions of up to 12 K."}, "notes": ["The DFT code relaxed the crystal again in r²SCAN, where its volume is 13.1% smaller, its cell's proportions change by 15% and its atoms move by up to 0.23 Å. Linear response gave its harmonic phonons and their coupling to the electrons, on a mesh that stands for a supercell 11 Å wide. The electrons' smearing of 0.4 eV, with which the phonons were calculated, can hide a weak charge-density wave. For the sums over the Fermi surface, the phonons and their coupling were interpolated onto a much denser mesh.", "The remaining notes are on the crystal's structure and ground state.", "r²SCAN can give a metal moments that are too large, or that the real one lacks, and can choose the wrong order.", "r²SCAN's large moments on Mn made several metals' volumes over 5% too large in our tests."], "values": {"electron_phonon_coupling_lambda": null, "superconducting_temperature_K": null}, "structure": {"cell": {"a": 3.888, "c": 12.269}, "sites": [["La", "2a", 0, 0, 0], ["Mn", "4d", 0, 0.5, 0.25], ["P", "4e", 0, 0, 0.366]], "relaxed_in": "r²SCAN", "starting_structure": "a calculated one, made by putting other elements into a structure from the Materials Project or the Crystallography Open Database and relaxing it with the learned potential PET-OMat"}, "ground_state": {"method": "r²SCAN", "program": "dft", "energy_above_hull_meV_per_atom": 9, "magnetic_order": "antiferromagnetic"}, "notes_on_the_results": {"notes": ["No value is given. The ground state has moments, which a run in PBEsol didn't keep, and this calculation is of the crystal without them.", "r²SCAN relaxes it to a rather different crystal. The run's numbers follow all the same. They may be far off.", "Coupling: λ = 0.34, with 0.84 states per eV per atom at r²SCAN's Fermi level. The phonons that couple have a logarithmic mean of 20.9 meV and a root mean square of 28.9 meV, so λ⟨ω²⟩ = 282 meV². That product goes inversely as the mass of the atoms that move, so it weighs light atoms most, and compares the strength of scattering only between crystals of like masses. The highest phonon is 52.3 meV.", "Phonons under 21.5 meV give half of λ. By wavevector, the 39% of the zone that couples most strongly gives half. The three lowest of the 15 branches give 26%. By the atoms that move, La gives 0.08, Mn gives 0.15 and P gives 0.11.", "Transition: the isotropic Eliashberg equations give none down to 0.1 K with an assumed repulsion of μ* = 0.13, and 0.28 K with 0.10. The anisotropic equations, which let the gap vary over the Fermi surface as it can in a clean crystal, and follow the density of states away from the Fermi level, give 0.22 K.", "The coupling makes the electrons 1 + λ = 1.34 times as heavy, and with that their heat capacity over the temperature is γ = 13.31 mJ/(mol K²) per formula unit. The bands alone give a plasma energy of E = 3.4 eV and a Fermi speed of v = 0.29 × 10⁶ m/s, in the mean over directions. With no isotropic transition, no gap, penetration depth or coherence length is given.", "With an eighth of the points on the mesh for the Fermi surface, λ comes out within 1%. The full mesh's density of states is within 3% of the converged one. The phonons' own mesh wasn't refined. At q = (0.5, 0, 0.5) in the reciprocal axes of the cell that is given, where a distortion would double the primitive cell, the phonons are merely interpolated, so an instability there could be missed."]}, "run_times": {"this_property": ["r²SCAN single point, 2 runs (5 atoms): 6 s (100 k-points) and 10 s (1,125 k-points) on 4 vCPUs (Intel Xeon).", "r²SCAN relaxation, 2 runs (5 atoms): 18 s (400 k-points, 7 steps) and 22 s (512 k-points, 5 steps) on 4 vCPUs (Intel Xeon).", "r²SCAN DFPT electron–phonon coupling with its ground state, Boltzmann resistivity and Eliashberg equations (5 atoms, 432 k-points, 16-point q-mesh, 8,192-point fine k- and q-mesh): 68 min on 16 vCPUs (Intel Xeon).", "Together these used 18 vCPU-hours."]}}